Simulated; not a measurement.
{"subject": "a clean grain boundary", "material": "HfO2 (monoclinic)", "boundary": "(-301) twin boundary", "method": "Plane-wave PAW DFT in our DFT code, at 0 K, without vibrations or spin–orbit coupling. The cell is a periodic bicrystal of 210 atoms, with two equivalent boundaries about 15 Å apart. r²SCAN relaxed its atoms (to 0.01 eV/Å, from a shaken start in place of the program's test for saddles) and its third vector, with the other two held at r²SCAN's bulk lattice. The boundary's energy is the bicrystal's excess over the perfect crystal, on the same k-points in the plane. The work of separation is the energy to part one boundary into two faces in the same repeat, so it has no plastic work and no larger reconstruction. The faces are as the cut leaves them, and may keep part of the boundary. They may also be rough, or rebuild within that repeat as they relax. r²SCAN relaxed the faces on a coarser mesh, and their energy is on the bicrystal's. The values in HSE06 and PBEsol are single points on r²SCAN's structures, scaled evenly to each method's own bulk volume. The bicrystal's mesh has 6 k-points (4 in HSE06), a Gaussian smearing of 0.01 eV is extrapolated to none, and the smooth cutoff's middle is 540 eV in r²SCAN, 510 eV in HSE06 and 510 eV in PBEsol. The search for lower electronic states was on for these energies.", "search": "Potentials only proposed the structures. 5,902 trials, many with annealing, varied the grains' slide and the boundary's number of atoms, in one coincidence cell alone, at the crystal's own composition. Most ran on the learned potential NEP89, and the learned potential PET-MAD ranked the best. The first two searches, which were independent, ended on the same energy. r²SCAN relaxed 4 candidates, and this is the lowest that ended soundly, or the simplest within 0.003 J/m² plus 0.7% of it. The cut is the weaker in r²SCAN of the two weakest that the potential found in 767 trials, in the boundary's own repeat and a larger one. It tried flat and wavy cuts, and others from annealing which side each atom goes to, on a fitted count of broken bonds.", "lab_check": "Too few measurements could be compared to pass or fail our energies of oxides' boundaries. The mean error of r²SCAN was 0.83 J/m² for 2 loosely measured polycrystals, MgO and Al₂O₃ (45% of their size). Two or three ordered boundaries stood for each.", "our_tests": "These are of samples from all our crystals. Of 62 boundaries searched again, about three times as long and from other seeds, 4 fell by 3 to 5% in energy and no other by over 1%. In 30, grains 1.7 times as thick changed the energy by 1.3% on average (at most 6.5%), and the excess volume by 0.03 Å (10% of its mean). Relaxing 13 again, with no symmetry and the program's own tolerances and test for saddles, left 12 within 0.5%, while one grain of the other transformed. On six, VASP's r²SCAN was within 3% of our DFT code's in the work of separation, and in the energy within 4%, or 0.003 J/m² for a twin of 0.02.", "doubts": ["Its work of separation is an upper bound, as a larger repeat or a further search may find a weaker cut.", "Some of these results are doubtful; see the notes after them."], "geometry": {"relation": "The upper grain is the lower one turned by 180° about the boundary's normal.", "disorientation_deg": 180, "lower_grain's_directions": {"x": "[010]", "y": "[-10-3]"}, "r²SCAN_lattice_constants_A": [5.113, 5.182, 5.295], "r²SCAN_beta_deg": 99.5, "space_group": "P2₁/c", "in_series": ["twins by 180° about the boundary's normal"]}, "boundary_energy_J_m2": {"r²SCAN": 1.717, "HSE06": 1.659, "PBEsol": 1.666}, "work_of_separation_J_m2": {"r²SCAN": 2.38, "HSE06": 2.15, "PBEsol": 2.2}, "agreement": "The methods agree on the sign of the boundary's energy, and span 3% of r²SCAN's value. The methods agree on the sign of the work of separation, and span 10% of r²SCAN's value.", "r²SCAN_plain_faces": {"about": "r²SCAN relaxed the perfect crystal's slab, 14 Å thick or more and in its smallest repeat, at the flat cut on this plane that the potential found weakest. Where the grains' planes differ, it's the mean of their two slabs. Those faces may be polar, and then lie far above the reconstructed ones that a real crystal would have. The work to those faces is the work of that cleaving less the boundary's energy.", "work_of_cleaving_the_perfect_crystal_J_m2": 4.85, "work_of_separation_to_those_faces_J_m2": 3.13}, "r²SCAN_form": {"about": "A bond joins unlike atoms within 2.81 Å, so any between like atoms go uncounted. An atom is disturbed if its nearest shells, of twelve or more atoms, lie, as a root mean square, over a tenth of the shortest bond from their places in either grain. A hole's radius is the distance from its middle to the nearest nucleus. Counts are for one boundary.", "excess_volume_A3_per_A2": 0.56, "repeat_in_coincidence_cells": 1, "repeat's_area_A2": 82.2, "the_boundary's_plane_is": "no mirror or glide plane", "disturbed_atoms_per_nm2": 75.4, "net_bonds_missing_per_nm2": 9.7, "bonds_cut_in_separation_per_nm2": 19.5, "shortest_distances_A": {"bicrystal": {"Hf–Hf": 3.14, "Hf–O": 1.96, "O–O": 2.43}, "bulk": {"Hf–Hf": 3.31, "Hf–O": 2.04, "O–O": 2.53}}, "roomiest_hole's_radius_A": {"bicrystal": 2.55, "bulk": 2.03}}, "r²SCAN_sites": {"about": "The 12 most disturbed of the boundary's unlike sites, and then the bulk's. The bulk's charges and moments are each element's mean.", "columns": ["element", "height_over_the_boundary_A", "in_each_repeat", "bonds", "shortest_bond_A", "mean_bond_A", "voronoi_volume_A3", "bader_charge_e"], "rows": [["O", -0.55, 1, 3, 1.99, 2.07, 16.8, -1.34], ["O", -2.25, 1, 3, 2.05, 2.09, 12.4, -1.33], ["Hf", -0.8, 1, 6, 2.03, 2.11, 10.7, 2.73], ["O", 0.98, 1, 3, 2.08, 2.12, 15.0, -1.34], ["Hf", 1.02, 1, 6, 1.99, 2.08, 9.5, 2.68], ["Hf", 0.91, 1, 6, 2.01, 2.08, 9.1, 2.68], ["Hf", -2.04, 1, 6, 2.03, 2.08, 9.7, 2.71], ["O", 0.8, 1, 3, 2.01, 2.14, 14.8, -1.37], ["O", -0.8, 1, 3, 2.03, 2.1, 14.4, -1.36], ["O", -0.4, 1, 3, 2.04, 2.16, 15.1, -1.37], ["O", 1.9, 1, 3, 1.98, 2.08, 12.6, -1.35], ["O", -0.26, 1, 4, 2.14, 2.21, 13.7, -1.4], ["Hf", "bulk", null, 7, 2.04, 2.15, 9.2, 2.73], ["O", "bulk", null, 4, 2.14, 2.2, 12.2, -1.36], ["O", "bulk", null, 3, 2.04, 2.08, 13.2, -1.36]]}, "band_edges_eV": {"about": "The bicrystal's levels are of its sampled k-points alone, which can miss their extremes by tenths of an eV, and a level within about 0.05 eV of an edge can't be told from it. The grains' edges are the perfect crystal's, aligned by the potentials at the atoms in their middles, and where the grains differ, the edge nearer to midgap is taken, and their offset alone narrows the cell's gap. A level beyond its edge, or a gap wider than the crystal's, comes from that sampling or the thin grains, and means only that no level was found in the gap there.", "r²SCAN": {"gap": 4.13, "the_perfect_crystal's_gap": 4.59, "highest_filled_level_over_the_valence_edge": 0.23, "lowest_empty_level_over_the_conduction_edge": 0.03, "upper_grain's_edges_over_the_lower's": 0.25}, "HSE06": {"gap": 5.21, "the_perfect_crystal's_gap": 5.71, "highest_filled_level_over_the_valence_edge": 0.23, "lowest_empty_level_over_the_conduction_edge": -0.01, "upper_grain's_edges_over_the_lower's": 0.26}, "PBEsol": {"gap": 3.62, "the_perfect_crystal's_gap": 3.97, "highest_filled_level_over_the_valence_edge": 0.21, "lowest_empty_level_over_the_conduction_edge": 0.11, "upper_grain's_edges_over_the_lower's": 0.25}}, "r²SCAN_other_forms": [{"repeat_in_coincidence_cells": 1, "boundary_energy_J_m2": 1.736, "excess_volume_A3_per_A2": 0.23}, {"repeat_in_coincidence_cells": 1, "boundary_energy_J_m2": 1.741, "excess_volume_A3_per_A2": 0.26}], "r²SCAN_structure": {"about": "The relaxed bicrystal, in Cartesian Å. One boundary lies at z = 15.29, and the other at about -1.", "cell": [[5.182, 0.0, 0.0], [0.0, 15.866, 0.0], [-1.641, 3.496, 30.58]], "atoms": ["Hf 3.08 2.87 0.10", "O 3.76 14.80 0.17", "Hf 2.49 9.10 0.18", "Hf 0.16 0.22 0.19", "O 4.24 12.05 0.76", "O 1.04 10.40 0.81", "O 1.43 1.84 1.06", "Hf 2.37 5.91 1.41", "Hf 2.84 13.42 1.54", "O 4.06 1.65 1.60", "O 3.48 4.18 1.63", "O 1.65 7.86 1.73", "O 1.21 15.07 1.77", "O 3.68 9.48 1.78", "Hf 0.10 3.26 2.33", "Hf 5.01 10.95 2.37", "O 0.78 5.21 2.45", "O 3.63 15.00 2.75", "O 1.32 12.52 2.78", "Hf 2.42 0.80 2.82", "O 3.58 6.55 2.91", "O 3.93 12.56 3.25", "Hf 2.77 8.46 3.37", "O 1.72 2.75 3.45", "Hf 0.18 14.25 3.65", "O 1.30 9.96 3.70", "O 4.44 3.80 4.03", "O 0.87 16.15 4.12", "O 3.88 10.15 4.20", "Hf -0.20 5.90 4.24", "O 1.26 7.39 4.56", "O 3.47 1.33 4.56", "Hf 2.39 11.73 4.57", "O 1.73 13.68 4.99", "O 3.93 7.68 5.08", "Hf 2.77 3.31 5.09", "O 4.39 14.69 5.43", "O 1.37 4.88 5.44", "Hf 0.20 9.21 5.45", "Hf -0.20 0.83 5.83", "O 0.86 11.19 5.86", "O 3.86 5.20 5.92", "O 3.44 12.21 6.25", "O 1.25 2.34 6.30", "Hf 2.39 6.67 6.31", "Hf 2.80 14.23 6.64", "O 1.76 8.68 6.67", "O 3.92 2.63 6.75", "O 4.35 9.71 7.12", "O 1.34 15.72 7.13", "Hf 0.20 4.14 7.15", "Hf -0.20 11.73 7.51", "O 3.84 16.01 7.54", "O 0.83 6.16 7.54", "O 1.26 13.23 7.92", "O 3.42 7.19 7.99", "Hf 2.38 1.64 8.03", "Hf 2.79 9.20 8.35", "O 3.93 13.52 8.37", "O 1.74 3.65 8.41", "O 1.33 10.67 8.74", "O 4.32 4.68 8.80", "Hf 0.20 15.04 8.84", "Hf -0.20 6.65 9.22", "O 3.82 10.98 9.22", "O 0.80 1.18 9.24", "Hf 2.41 12.56 9.57", "O 1.25 8.19 9.58", "O 3.45 2.19 9.67", "Hf 2.79 4.14 10.10", "O 1.72 14.54 10.10", "O 3.92 8.48 10.11", "Hf 0.20 9.97 10.42", "O 1.31 5.72 10.46", "O 4.31 15.58 10.54", "O 0.74 12.07 10.64", "O 3.88 5.91 10.96", "Hf -0.18 1.62 11.01", "O 3.46 13.12 11.22", "Hf 2.41 7.40 11.29", "O 1.26 3.31 11.41", "O 1.60 9.32 11.75", "Hf 2.76 15.07 11.84", "O 3.86 3.34 11.88", "O 1.55 16.74 11.91", "O 4.40 10.66 12.21", "Hf 0.17 4.92 12.29", "Hf -0.10 12.60 12.33", "O 1.50 6.39 12.89", "O 3.98 16.66 12.90", "O 3.53 8.01 12.93", "O 1.70 11.69 13.04", "O 1.13 14.22 13.06", "Hf 2.34 2.45 13.12", "Hf 2.81 9.95 13.25", "O 3.75 14.03 13.60", "O 4.14 5.47 13.85", "O 0.94 3.82 13.91", "Hf -0.16 15.65 14.47", "Hf 2.69 6.77 14.49", "O 1.42 16.93 14.49", "Hf 2.11 12.99 14.56", "O 1.94 8.76 14.74", "O 3.42 3.02 14.89", "O 3.29 11.07 15.03", "O 0.80 11.55 15.38", "Hf -0.22 4.56 15.60", "O 0.66 14.09 15.62", "O 1.15 6.09 15.75", "O 4.04 16.33 16.09", "Hf 2.37 1.86 16.20", "O 3.57 5.94 16.27", "Hf 1.83 9.97 16.31", "O 3.10 13.38 16.33", "Hf -0.71 11.89 16.63", "O 0.82 3.05 16.85", "O -0.01 9.82 17.06", "O 1.40 16.20 17.19", "O 2.70 8.40 17.28", "Hf 1.56 14.26 17.51", "Hf 2.08 6.44 17.69", "O 3.00 10.93 17.86", "O 3.25 2.36 17.94", "O 0.66 12.38 18.00", "Hf -0.49 16.74 18.18", "O 0.54 5.20 18.19", "O -0.05 14.78 18.66", "Hf 4.12 9.09 18.66", "O 3.00 4.99 18.77", "Hf 1.61 3.49 18.95", "O 0.46 7.69 18.96", "O 2.71 13.57 19.03", "O 0.81 17.46 19.49", "O 3.13 7.43 19.53", "Hf 1.91 11.72 19.55", "O 3.38 16.16 19.75", "Hf -0.58 5.87 19.83", "O 0.45 10.22 19.86", "O 3.01 9.97 20.27", "Hf -1.06 14.25 20.36", "O 0.14 3.98 20.36", "O 2.67 2.88 20.68", "Hf 1.55 8.39 20.70", "O 0.43 12.74 20.75", "Hf 1.97 16.81 21.10", "O 0.92 6.47 21.16", "O 3.09 12.42 21.20", "O 0.47 15.29 21.52", "O 3.54 5.38 21.59", "Hf -0.61 10.95 21.62", "Hf -1.01 3.39 21.94", "O 0.03 8.96 21.99", "O 2.98 14.97 21.99", "O 2.63 7.92 22.38", "O 0.44 17.78 22.43", "Hf 1.54 13.48 22.47", "Hf 2.00 5.88 22.77", "O 3.10 17.45 22.81", "O 0.91 11.45 22.86", "O 3.51 10.40 23.26", "O 0.56 4.39 23.26", "Hf -0.63 15.98 23.30", "Hf -1.03 8.41 23.63", "O 0.00 13.98 23.66", "O 3.07 4.07 23.72", "O 0.45 6.94 24.04", "O 2.63 12.90 24.08", "Hf 1.57 18.42 24.15", "O 3.11 6.62 24.49", "Hf 1.99 10.97 24.54", "O 0.87 16.48 24.57", "O 3.40 15.39 24.88", "Hf -0.58 5.11 24.88", "O 0.53 9.40 24.97", "O 3.09 9.14 25.39", "Hf -1.06 13.50 25.41", "O 0.16 3.20 25.49", "Hf 1.63 7.64 25.69", "O 0.41 11.94 25.71", "O 2.74 17.77 25.76", "O 0.83 5.79 26.21", "O 3.08 11.67 26.29", "Hf 1.94 15.87 26.29", "O 0.54 14.37 26.47", "Hf -0.58 10.27 26.58", "O 3.59 4.58 26.59", "O 3.00 14.16 27.05", "Hf -1.15 18.49 27.07", "O 2.88 6.98 27.25", "O 0.29 17.00 27.30", "O 0.54 8.43 27.39", "Hf 1.46 12.92 27.55", "Hf 1.98 5.10 27.73", "O 0.84 10.96 27.97", "O 2.14 19.03 28.05", "O 3.55 9.55 28.19", "O 2.72 16.31 28.39", "Hf -0.93 7.48 28.62", "O 0.44 5.98 28.91", "Hf 1.71 9.39 28.94", "O -0.03 13.42 28.97", "Hf 1.17 17.51 29.04", "O -0.50 18.90 29.15", "O 2.39 13.27 29.50", "O 2.88 5.28 29.62", "Hf -1.42 14.80 29.64", "O 2.74 7.81 29.86", "O 0.25 8.29 30.21", "O 0.12 16.34 30.35", "O 1.60 10.61 30.51"]}, "notes_on_the_results": {"doubts": ["Few or none of the search's random starts led straight to this form, so a lower one may well exist."]}, "run_times": ["search for the boundary's low forms, on the learned potential NEP89 (in LAMMPS) and the learned potential PET-MAD, 4 runs: 2,427 to 3,105 s each on 16 vCPUs (Intel Xeon).", "r²SCAN relaxation of the bulk, in our DFT code (12 atoms): 27 s on 16 vCPUs (AMD EPYC).", "r²SCAN relaxation of one form of the boundary, with single points of it and of the perfect crystal, in our DFT code, 3 runs (210 to 216 atoms): 420 to 1,079 s each on 16 vCPUs (AMD EPYC, AMD EPYC 9755).", "r²SCAN relaxation of one form of the boundary, with single points of it and of the perfect crystal, in our DFT code (228 atoms): 591 s on 32 vCPUs (AMD EPYC 9755).", "r²SCAN single points of the bicrystal and the perfect crystal, in our DFT code, 3 runs (210 to 228 atoms): 424 to 1,330 s each on 32 vCPUs (AMD EPYC, AMD EPYC 9755).", "search for the weakest cut, on the learned potential PET-MAD (210 atoms): 385 s on 16 vCPUs (AMD EPYC).", "r²SCAN relaxation and single point of the cleaved cell, in our DFT code, 2 runs (210 atoms): 901 to 1,445 s each on 32 vCPUs (AMD EPYC, AMD EPYC 9755).", "search for the weakest cut, by annealing on formal charges and then on the learned potential PET-MAD (210 atoms): 333 s on 16 vCPUs (AMD EPYC).", "r²SCAN relaxation and single point of the cleaved cell, in our DFT code, 4 runs (210 to 420 atoms): 44 to 109 s each on one H100.", "search for the weakest cut, by annealing on broken bonds and then on the learned potential PET-MAD (210 atoms): 1,234 s on 16 vCPUs (Intel Xeon).", "search for the weakest cut, on the learned potential PET-MAD (420 atoms): 782 s on 32 vCPUs (Intel Xeon).", "search for the weakest cut, by annealing on broken bonds and then on the learned potential PET-MAD (420 atoms): 1,208 s on 32 vCPUs (Intel Xeon).", "r²SCAN single point of the bicrystal, on the k-points of its wider cleaved cell, in our DFT code (210 atoms): 28 s on one H100.", "HSE06 relaxation of the bulk, in our DFT code (12 atoms): 187 s on 16 vCPUs (AMD EPYC).", "HSE06 single points of the bicrystal and the perfect crystal, in our DFT code (210 atoms): 196 s on one H100.", "HSE06 single point of the cleaved cell, in our DFT code (210 atoms): 169 s on one H100.", "PBEsol relaxation of the bulk, in our DFT code (12 atoms): 27 s on 16 vCPUs (AMD EPYC).", "PBEsol single points of the bicrystal and the perfect crystal, in our DFT code (210 atoms): 850 s on 16 vCPUs (Intel Xeon).", "PBEsol single point of the cleaved cell, in our DFT code (210 atoms): 21 s on one H100.", "search for the perfect crystal's weakest flat cut, on the learned potential PET-MAD (108 atoms): 176 s on 8 vCPUs (AMD EPYC).", "r²SCAN relaxation and single point of the cleaved cell, in our DFT code (108 atoms): 599 s on 16 vCPUs (Intel Xeon)."]}